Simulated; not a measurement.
{"formula": "ScCuGe", "space_group": "P-62m", "property": "phonon spectrum", "method": {"name": "harmonic phonons by finite displacements in r²SCAN", "program": "The DFT code for the forces and phonopy 4.13 for the interpolation, with our own scripts for the force constants and sums", "known_error": "In our tests on crystals that r²SCAN makes metals without moments, the entropy at 298 K was typically 2% from the measured one and at worst 13% too low (13 crystals), the highest optical frequency at Γ, without any longitudinal shift, typically 4% and at worst 14% (14), and the zone's boundary wasn't tested."}, "notes": ["The force constants are from frozen waves at 6 distinct wavevectors, on a superlattice that is at least 12 Å across.", "The electrons are smeared by 0.15 eV, which weakens any anomaly that comes from the Fermi surface.", "The sums over the modes are given whether or not the crystal survives to each temperature, and leave out anharmonicity, thermal expansion and the electrons' part.", "The k-points can move a metal's low modes far: in our tests a denser mesh raised one by half in one metal, and made a large imaginary one real in another.", "An instability that the Fermi surface causes between the calculated wavevectors could be missed, as could a weak one to a uniform strain.", "The Debye temperature is that of a Debye spectrum with the same mean frequency, and can lie far from the usual one, which rests on the sound waves.", "The dispersion's lines are in the reciprocal axes of the conventional cell, and run from Γ up to the wave that doubles the primitive cell. A point with * is interpolated, which is least sure for the lowest branches, and can make a real mode imaginary."], "structure": {"cell": {"a": 6.498, "c": 3.962}, "sites": [["Sc", "3f", 0.4279, 0, 0], ["Cu", "3g", 0.7573, 0, 0.5], ["Ge", "1a", 0, 0, 0], ["Ge", "2d", "1/3", "2/3", 0.5]], "relaxed_in": "r²SCAN", "starting_structure": "a calculated one from the Materials Project"}, "values": {"has_imaginary_modes": false, "highest_frequency_cm-1": 295, "optical_frequencies_at_gamma_cm-1": [107, 118, 118, 125, 125, 137, 152, 152, 157, 175, 175, 191, 191, 208, 212, 212, 214, 214, 225, 225, 270, 270, 274, 290], "frequencies_at_zone_boundary_cm-1": {"L": [75, 102, 105, 115, 120, 120, 131, 140, 143, 152, 155, 157, 174, 176, 180, 186, 204, 212, 214, 227, 228, 231, 258, 258, 264, 264, 283], "M": [76, 79, 90, 98, 107, 115, 122, 134, 136, 141, 150, 154, 168, 171, 178, 183, 203, 207, 216, 223, 227, 236, 246, 261, 264, 268, 283], "A": [103, 103, 115, 115, 131, 131, 131, 136, 141, 152, 152, 157, 157, 166, 169, 201, 201, 209, 209, 225, 230, 245, 245, 254, 265, 265, 295]}, "dispersion_cm-1": {"(ζ, 0, 0)": {"ζ = 0": [0, 0, 0, 107, 118, 118, 125, 125, 137, 152, 152, 157, 175, 175, 191, 191, 208, 212, 212, 214, 214, 225, 225, 270, 270, 274, 290], "ζ = 1/4*": [46, 52, 77, 105, 114, 117, 117, 123, 137, 140, 154, 161, 171, 174, 178, 193, 206, 207, 215, 218, 225, 230, 231, 267, 269, 269, 286], "ζ = 1/2": [76, 79, 90, 98, 107, 115, 122, 134, 136, 141, 150, 154, 168, 171, 178, 183, 203, 207, 216, 223, 227, 236, 246, 261, 264, 268, 283]}, "(ζ, ζ, 0)": {"ζ = 0": [0, 0, 0, 107, 118, 118, 125, 125, 137, 152, 152, 157, 175, 175, 191, 191, 208, 212, 212, 214, 214, 225, 225, 270, 270, 274, 290], "ζ = 1/3*": [82, 87, 87, 98, 107, 107, 134, 134, 141, 141, 152, 152, 158, 163, 185, 185, 197, 206, 217, 226, 226, 239, 254, 254, 260, 276, 276], "ζ = 1/2": [76, 79, 90, 98, 107, 115, 122, 134, 136, 141, 150, 154, 168, 171, 178, 183, 203, 207, 216, 223, 227, 236, 246, 261, 264, 268, 283]}, "(0, 0, ζ)": {"ζ = 0": [0, 0, 0, 107, 118, 118, 125, 125, 137, 152, 152, 157, 175, 175, 191, 191, 208, 212, 212, 214, 214, 225, 225, 270, 270, 274, 290], "ζ = 1/4": [74, 74, 101, 115, 115, 131, 131, 136, 143, 154, 154, 154, 176, 176, 178, 178, 184, 186, 221, 221, 222, 250, 250, 260, 260, 274, 289], "ζ = 1/2": [103, 103, 115, 115, 131, 131, 131, 136, 141, 152, 152, 157, 157, 166, 169, 201, 201, 209, 209, 225, 230, 245, 245, 254, 265, 265, 295]}}, "density_of_states": {"bin_width_cm-1": 20, "percent_of_modes": [0, 0, 1, 3, 5, 12, 9, 15, 9, 8, 8, 11, 9, 7, 3]}, "mean_frequency_cm-1": 178, "mean_frequency_by_element_cm-1": {"Sc": 214, "Cu": 140, "Ge": 180}, "debye_temperature_of_the_mean_frequency_K": 342, "widest_gap_cm-1": 0, "zero_point_energy_meV_per_atom": 33.1, "vibrational_free_energy_meV_per_atom": {"50 K": 33, "100 K": 30, "200 K": 13, "298 K": -14, "600 K": -141, "1000 K": -368}, "vibrational_entropy_J_per_K_mol_atoms": {"50 K": 2.1, "100 K": 9.2, "200 K": 22.2, "298 K": 31.2, "600 K": 48.0, "1000 K": 60.6}, "isochoric_heat_capacity_J_per_K_mol_atoms": {"50 K": 5.7, "100 K": 14.9, "200 K": 21.6, "298 K": 23.3, "600 K": 24.5, "1000 K": 24.8}, "isochoric_specific_heat_at_298_K_J_per_g_K": 0.386, "mean_on_site_force_constant_N_per_m": {"Sc": 129, "Cu": 79, "Ge": 153}, "rms_displacement_along_one_axis_at_298_K_Å": {"Sc": 0.075, "Cu": 0.088, "Ge": 0.072}, "rms_displacement_along_one_axis_at_0_K_Å": {"Sc": 0.044, "Cu": 0.045, "Ge": 0.039}, "rms_displacement_by_axis_at_298_K_Å": {"Sc": {"c": 0.073, "perpendicular to c": 0.076}, "Cu": {"c": 0.096, "perpendicular to c": 0.084}, "Ge": {"c": 0.067, "perpendicular to c": 0.074}}}, "ground_state": {"method": "r²SCAN", "program": "dft", "energy_above_hull_meV_per_atom": 0, "magnetic_order": "none"}, "notes_on_the_results": {"notes": ["The zone's boundary is listed only where a wave doubles the cell. The softest mode there has 43% of its kinetic energy on Ge, 34% on Cu and 24% on Sc. Ge moves furthest.", "The spectrum has no gap wider than 6 cm⁻¹."]}, "run_times": {"this_property": ["r²SCAN single point (9 atoms, 1,024 k-points): 52 s on 4 vCPUs (AMD EPYC).", "r²SCAN single point, 39 runs: from 43 s (9 atoms, 1,024 k-points) to 5.4 min (36 atoms, 256 k-points) on 16 vCPUs, summing to 89 min.", "phonopy, phonon spectrum and thermal properties from given force constants (9 atoms): 2 s on 4 vCPUs (AMD EPYC).", "phonopy, phonon density of states from given force constants (9 atoms): 2 s on 4 vCPUs (AMD EPYC).", "phonopy, phonon dispersion from given force constants (9 atoms): 2 s on 4 vCPUs (AMD EPYC).", "Together these used 24 vCPU-hours."]}}